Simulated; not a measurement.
{"formula": "Rb2SrCeS4", "space_group": "P2/m", "property": "refractive index and optical absorption", "method": {"name": "r²SCAN+rVV10 by independent particles, moved to HSE06's gap, without excitons, local fields, phonons or spin–orbit coupling", "program": "dft", "known_error": "In our tests on 54 crystals with direct gaps over 1.2 eV, it missed the refractive index measured below the gap by 3% on average, while Abbe numbers were about a quarter too high, and absorption near the edge was often only half the measured."}, "notes": ["r²SCAN+rVV10 misplaces the f levels of Ce, so the transitions from or to them are unreliable.", "The onsets share the error of HSE06's gap. In our three tests on gaps that end in an empty f level, HSE06 without spin–orbit coupling lay 0 to 1.1 eV above the measured optical gap.", "Coordinates of k are in the reciprocal axes of the conventional cell.", "The remaining notes are on the crystal's structure and ground state.", "r²SCAN leaves the 4f electron of trivalent Ce at the Fermi level, which can make an insulator a metal. A partly filled 4f shell has several states in r²SCAN, and a calculation can end in one that is up to 0.1 eV per atom above the lowest.", "The gap in r²SCAN+rVV10 is typically 20 to 30% too narrow, by our tests."], "caution": "Some of these results are doubtful; see the notes after them.", "values": {"refractive_index_at_long_wavelengths": 2.14, "electronic_permittivity": 4.58, "refractive_index_at_589_nm": 2.32, "refractive_index_at_589_nm_by_polarisation": {"at 39° from c": 2.15, "along b": 2.38, "at 21° from a": 2.43}, "birefringence_at_long_wavelengths": 0.18, "birefringence_at_589_nm": 0.28, "abbe_number": null, "onset_of_direct_absorption_at_1_per_μm_eV": 2.48, "onset_above_band_gap_eV": 0.44, "onset_of_direct_absorption_at_10_per_μm_eV": 2.91, "direct_absorption_at_589_nm_per_μm": 0, "efficiency_of_an_ideal_solar_cell_0.5_μm_thick_by_direct_absorption_percent": 10.7}, "structure": {"cell": {"a": 7.33, "b": 4.239, "c": 7.951, "beta": 107.76}, "sites": [["Rb", "1a", 0, 0, 0], ["Rb", "1e", 0.5, 0.5, 0], ["Sr", "1f", 0, 0.5, 0.5], ["Ce", "1g", 0.5, 0, 0.5], ["S", "2m", 0.26, 0, 0.699], ["S", "2n", 0.287, 0.5, 0.3043]], "relaxed_in": "r²SCAN+rVV10", "starting_structure": "a calculated one from the Alexandria database"}, "ground_state": {"method": "r²SCAN+rVV10", "program": "dft", "energy_above_hull_meV_per_atom": 8, "magnetic_order": "none"}, "notes_on_the_results": {"notes": ["Every transition is moved up by 1.15 eV, which makes the least direct gap 2.30 eV, as in HSE06. The band gap in HSE06 is 2.04 eV, and without phonons nothing is absorbed between the two.", "The transition across r²SCAN+rVV10's least direct gap, at the zone-boundary point k = (0.5, 0, −0.5), is forbidden or nearly so: its Kane energy 2|p|²/m is under 0.01 eV. The first transition at that point whose mean Kane energy is 1 eV or more lies 2.80 eV higher.", "Some polarisation reaches 1 per μm at 2.42 eV, and at 2.70 eV all of them do, a spread of 0.28 eV. The first polarisation lies along b and the last at 31° from c, 90° apart.", "Up to 9 eV, the mean ε₂, smoothed by 0.1 eV, has peaks of 3.4 at 3.2 eV and 3.3 at 4.5 eV.", "The mean index rises by 0.2864 from 656 to 486 nm, for an Abbe number of 4.6, which doesn't count, since the crystal absorbs at or near those wavelengths.", "Sunlight (AM1.5G) offers 13.7 mA/cm² above the band gap of 2.04 eV, of which a film 500 nm thick on a mirror, with no reflection at its front, absorbs 6.7 by direct transitions. With only the radiative loss of a perfect absorber with that gap, a film's efficiency would be 10.7%.", "Spin–orbit coupling, which is left out, narrows the least direct gap by 0.13 eV, and may move the onsets by as much.", "The remaining notes are on the crystal's structure and ground state.", "Its Ce comes out tetravalent, with no moment, which is doubtful in a compound without N, O, F or Cl: in our tests Ce was trivalent in all 30 such compounds that had a gap and a measured structure, though most of their formulas ask for that. So the real crystal, if it exists, may have moments on Ce, and then a narrower gap or none, whatever the method's usual error."]}, "run_times": {"this_property": ["HSE06 single point with band energies (8 atoms, 72 k-points, bands at 6 k-points): 1.8 min on 16 vCPUs (AMD EPYC).", "r²SCAN+rVV10 single point with independent-particle optics (8 atoms, 72 k-points, 36-point k-mesh for the optics, 91 bands, k·p interpolation between the k-points): 43 s on 4 vCPUs (Intel Xeon).", "r²SCAN+rVV10 single point with independent-particle optics (8 atoms, 72 k-points, 1 k-point for the optics, 31 empty bands): 29 s on 4 vCPUs (AMD EPYC).", "Together these used 33 vCPU-minutes."]}}